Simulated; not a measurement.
{"formula": "Mn3O4", "space_group": "Pbcm", "property": "band gap and magnetic moments under pressure", "method": {"name": "r²SCAN+U (U = 1.7 eV on Mn), from cells of slightly less and more volume with the shape and atoms relaxed, at 0 K", "program": "dft", "known_error": "In our tests of r²SCAN on nine mostly stiff crystals without moments, the gap's dE/d ln V was on average 1.0 eV from the measured one and its dE/dP 7 meV per GPa, though a soft crystal's error per GPa can be many times that, and those tests say nothing of a magnet's slopes."}, "notes": ["The remaining notes are on the crystal's structure and ground state.", "The measured crystal that matches it was made under high pressure, and may be only metastable at normal pressure.", "A real form can lie above another if it is made at high pressure or temperature. DFT can also misrank two forms, as r²SCAN puts rutile above anatase, and hcp Co above bcc.", "In our tests on oxides of divalent Mn or Ni, the gap in r²SCAN with a U was mostly too narrow, by up to 1.8 eV.", "r²SCAN+U can choose the wrong magnetic order, or give one to a crystal that really has none."], "caution": "Some of these results are doubtful; see the notes after them.", "structure": {"cell": {"a": 3.026, "b": 9.818, "c": 9.613}, "sites": [["Mn", "4d", 0.1918, 0.1437, 0.25], ["Mn", "8e", 0.2952, 0.6156, 0.5694], ["O", "4c", 0.125, 0.25, 0], ["O", "4d", 0.3049, 0.7989, 0.25], ["O", "8e", 0.2966, 0.5297, 0.1117]], "relaxed_in": "r²SCAN+U (U = 1.7 eV on Mn)", "starting_structure": "a measured one from the Crystallography Open Database"}, "values": {"gap_slope_with_pressure_meV_per_GPa": null, "gap_slope_with_log_volume_eV": null, "least_direct_gap_slope_with_log_volume_eV": null, "log_moment_slope_with_log_volume": 0.17, "hydrostatic_bulk_modulus_GPa": 158}, "measured": ["Measured: bulk modulus 166.6 GPa (marokite type, powder, isothermal, high-pressure phase, extrapolated to zero pressure, K' assumed 4, diamond anvil cell XRD).", "Measured: bulk modulus 166.6 GPa (high-pressure marokite type, powder, isothermal, zero-pressure value from 10-39 GPa data, derivative assumed 4, static compression)."], "ground_state": {"method": "r²SCAN+U", "program": "dft", "energy_above_hull_meV_per_atom": 42, "band_gap_eV": 1.25, "magnetic_order": "antiferromagnetic"}, "notes_on_the_results": {"notes": ["With 2% less and more volume (steps of 0.02 in ln V), and the shape and atoms relaxed, in the same magnetic order, the pressure changes by +3.35 and −2.96 GPa, which is a bulk modulus of 158 GPa. Each 1% of volume changes a by 0.43%, b by 0.33% and c by 0.24%.", "The r²SCAN+U gap changes by −74 meV when squeezed and by +57 meV when stretched. Those make no single slope. The squeezed side alone gives a dE/d ln V of 3.71 eV and the stretched side 2.83, and neither counts as a result.", "The least direct gap changes by −85 meV when squeezed and by +49 meV when stretched. Those make no single slope. The squeezed side alone gives a dE/d ln V of 4.24 eV and the stretched side 2.47, and neither counts as a result.", "The integral of the spin density's size, which is 1.85 μB per atom, changes by −0.34% when squeezed and by +0.32% when stretched, so d ln m/d ln V is 0.17.", "The remaining notes are on the crystal's structure and ground state.", "The crystal lies 42 meV per atom above another structure of this formula, a measured one (COD 9001963) in space group I4_1/amd."]}, "run_times": {"this_property": ["r²SCAN+U relaxation in a fixed cell, 6 runs (56 atoms, 72 k-points, spin-polarised): from 38 s (1 step) to 84 s (5 steps) on 16 vCPUs (AMD EPYC), summing to 6.4 min.", "r²SCAN+U single point with band energies, 3 runs (56 atoms, 72 k-points, spin-polarised): from 94 s (bands at 70 k-points) to 1.8 min (bands at 69 k-points) on 16 vCPUs (AMD EPYC), summing to 5.0 min.", "Together these used 3.0 vCPU-hours."]}}